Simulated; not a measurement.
{"formula": "KIO3", "space_group": "R3", "property": "large polarons", "method": {"name": "r²SCAN, by Fröhlich's model and Feynman's solution of it, from the band masses, the Born charges and the vibrations at Γ", "program": "dft", "known_error": "In our tests on six simple semiconductors and halides, the electrons' coupling lay within 20% of the value that follows from measurements in five (listed by Devreese, arXiv:cond-mat/0004497) and was half of it in CuCl (whose measured phonon we took from memory), and holes, edges of d or f bands and compounds of Pb, Bi or Po weren't tested."}, "notes": ["The values leave out spin–orbit coupling.", "The remaining notes are on the crystal's structure and ground state.", "The gap in r²SCAN is typically 20 to 30% too narrow, by our tests.", "With spin–orbit coupling a gap in r²SCAN is usually too narrow, so it needn't be nearer the real one than the gap without."], "values": {"electron_frohlich_coupling": null, "electron_polaron_binding_meV": null, "electron_polaron_mass_m_e": null, "hole_frohlich_coupling": null, "hole_polaron_binding_meV": null, "hole_polaron_mass_m_e": null, "mean_longitudinal_polar_phonon_meV": null}, "structure": {"cell": {"a": 12.571, "c": 7.798}, "sites": [["K", "3a", 0, 0, 0], ["K", "9b", 0.0098, 0.5204, 0.0014], ["I", "3a", 0, 0, 0.5081], ["I", "9b", 0.157, 0.334, 0.8366], ["O", "9b", 0.0364, 0.8944, 0.6172], ["O", "9b", 0.0484, 0.7749, 0.9861], ["O", "9b", 0.0839, 0.4157, 0.5743], ["O", "9b", 0.1844, 0.0585, 0.2701]], "relaxed_in": "r²SCAN", "starting_structure": "a calculated one from the Materials Project"}, "ground_state": {"method": "r²SCAN", "program": "dft", "energy_above_hull_meV_per_atom": 0, "magnetic_order": "none"}, "notes_on_the_results": {"notes": ["A vibration at Γ is too near zero to tell whether the crystal would distort. It lies at 15i cm⁻¹, and its kinetic energy is 64% O, 25% K and 11% I. The model can't be solved with that vibration. ε∞, which doesn't depend on the vibrations, is 3.26."]}, "run_times": {"this_property": ["r²SCAN DFPT Γ-point phonons, permittivity and Born charges with their ground state (20 atoms, 3×3×3 k-mesh, further k-points of its own for the field's response): 78 s on 16 vCPUs (Intel Xeon).", "r²SCAN single point with band energies (20 atoms, 3×3×3 k-mesh, bands at 77 k-points): 31 s on 16 vCPUs (Intel Xeon).", "Together these used 29 vCPU-minutes."]}}